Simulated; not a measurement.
{"material": "amorphous Hf₀.₆Mg₀.₄O₁.₃₇N₀.₁₅ on 4H-SiC", "family": "amorphous insulators on GaN and silicon carbide", "design": {"channel": "4H-SiC", "host": "Hf", "guest": "Mg", "share": 0.4, "nitrogen": 0.1}, "what": "band alignment of amorphous Hf₀.₆Mg₀.₄O₁.₃₇N₀.₁₅ on 4H-SiC(0001)", "method": "The line-up is the mean of 10 stacks in r²SCAN, and the insulator's edges are the median of 6 vibrating cells in dielectric-dependent PBE0. All were quenched with the learned potential PET-MAD. The channel's edges are HSE06's, with spin–orbit coupling. The code is our DFT code, but for the channel's lattice and spin–orbit shift and the permittivity, which are VASP's. The interfaces are abrupt, with no interlayer. A stack has a gap if r²SCAN gives it over 0.3 eV at its one k-point. The others are averaged in, and the barriers are unsound if they are the majority. The optical permittivity is from r²SCAN in VASP.", "check_against_measurements": {"summary": "Barriers for holes were compared with 18 photoemission values from three groups, mostly of simple oxides on GaN. A change of insulator within one group's values was 0.63 eV off, against 1.03 eV for predicting no change, but among the metal oxides alone it was hardly better than predicting no change. Barriers for electrons failed the same check (1.6 eV off, no better than no change), and oxynitrides, the interface's own dipole and the other properties are unchecked.", "properties": {"barrier for holes": {"bar": "missed, with an error in a change of 0.63 eV, where 0.5 was allowed and predicting no change gives 1.03", "least_change_taken_as_resolved": "0.65 eV"}}, "failed": {"barrier for electrons": "an error in a change of 1.63 eV, against a bar of 0.50 and 1.60 for predicting no change"}}, "known_limit": "Against 12 measured cases on GaN and SiC, ten of this method's conduction edges were within about 0.8 eV, as often high as low. MgO's was about 3 eV too low, and that of an oxide of Al and Ti 1.5 eV too high. So a change in the barrier for electrons between insulators was no better than predicting none.", "caveats": ["By our own rule, a cell is partly crystallised if its cations' strongest Bragg peak is over half a perfect crystal's. Glassy ones have 0.15 to 0.4 of it, and some lie between.", "The hybrid's gaps of these glasses can miss those of real films by about 2 eV either way. Silica's is 9.9 eV against a measured 8.9 (Afanas'ev and Stesmans, 2000), and MgO's barriers on GaN are 2.3 eV for holes and 0.1 for electrons, against a measured 1.2 and 2.8 (Supardan and colleagues, 2019)."], "against_photoemission": "This very pair wasn't compared. In the check's HfO₂ on 4H-SiC, the insulator's conduction edge over the channel's valence edge is 0.23 eV above one group's measured value, and the barrier for holes is 0.57 eV above one group's measured value. Nitrogen moves the valence edge, and this design may miss by another amount.", "percent_of_stacks_with_a_gap": 100.0, "channel_gap_ev": 3.137, "values": {"electron_barrier_ev": 0.706, "hole_barrier_ev": 1.582, "insulator_gap_ev": 5.424, "density_g_cm3": 7.41, "optical_permittivity": 3.927}, "standard_errors_of_sampling": {"electron_barrier_ev": 0.145, "hole_barrier_ev": 0.117, "insulator_gap_ev": 0.101, "density_g_cm3": 0.054, "optical_permittivity": 0.029}, "partly_crystallised_but_counted_with_the_rest": {"stacks": "3 of 10", "cells_of_the_glass": "0 of 6"}, "definitions": "The barrier for holes is the channel's valence edge less the insulator's, and that for electrons is the insulator's conduction edge less the channel's. By our own rule, the glass's valence edge passes over one filled level for every 20 anions, which in oxides usually puts it 0.2 to 0.7 eV under the highest, and with nitrogen can put it further. Its conduction edge passes over up to as many empty levels that are spread over fewer than ten atoms.", "run_times": ["r²SCAN and HSE06 on the channel's crystal in our DFT code (8 atoms): 8 s on 16 vCPUs (Intel Xeon).", "melt, quench and vibrations of the glass with PET-MAD, 6 runs (109 atoms): 982 to 1,093 s each on 4 vCPUs (Intel Xeon).", "r²SCAN relaxation of the glass in our DFT code, 6 runs (109 atoms): 286 to 895 s each on 16 vCPUs (Intel Xeon).", "levels of the glass in our DFT code, once with HSE06 and twice with dielectric-dependent PBE0, 6 runs (109 atoms): 573 to 1,257 s each on 16 vCPUs (Intel Xeon).", "melt and quench of the insulator on the channel with PET-MAD, 10 runs (280 atoms): 1,103 to 1,906 s each on 16 vCPUs (AMD EPYC, Intel Xeon).", "r²SCAN relaxation of the stack in our DFT code, 10 runs (376 atoms): 201 to 757 s each on 16 vCPUs (Intel Xeon)."]}